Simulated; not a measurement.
{"formula": "V2O3", "space_group": "P-1", "property": "relaxed structure and formation energy", "method": {"name": "r²SCAN+U (U = 1 eV on V)", "program": "dft", "known_error": "On oxides and halides with a U in our tests, it missed measured formation enthalpies by 0.03 eV per atom and volumes by 1% on average. Its competing phases and elements may have used any of our builds. Put on one zero, their energies agreed within 0.13 meV per atom in nine of ten, but about one magnetic run in fifty ended in another state."}, "notes": ["A learned potential took the relaxation's first steps, and DFT finished it. No distortion of lower symmetry was looked for, except any that an order of spins or orbitals brings, so the crystal may be unstable against one.", "The hull is built from a list of measured and predicted phases of these elements, in the same method. Most of those were relaxed by a learned potential and then loosely by DFT, which in a few left the potential's cell as it was.", "The energies of the metals with a U, and of O₂, F₂ and Cl₂, each have a shift that is fitted to measured formation enthalpies.", "A label such as V1 counts that element's sites, in the structure's order.", "The formation energy is relative to V's fitted energy and O₂'s fitted energy.", "Its gap is called direct or indirect in the zone of the magnetic cell, which is twice as large as the crystal's primitive cell and folds its bands.", "In our tests on oxides, the gap in r²SCAN with a U missed measured ones by 0.5 eV on average, and was about as often too wide as too narrow.", "r²SCAN+U can choose the wrong magnetic order, or give one to a crystal that really has none.", "With a U, an order of the d orbitals can distort a crystal far more than it really does."], "caution": "Some of these results are doubtful; see the notes after them.", "structure": {"cell": {"a": 3.026, "b": 7.525, "c": 13.039, "alpha": 98.7, "beta": 90.99, "gamma": 90.95}, "sites": [["V", "2i", 0.2341, 0.3205, 0.2797], ["V", "2i", 0.2435, 0.9545, 0.8855], ["V", "2i", 0.2436, 0.672, 0.2168], ["V", "2i", 0.2484, 0.3115, 0.9843], ["V", "2i", 0.2497, 0.3709, 0.5694], ["V", "2i", 0.2582, 0.0046, 0.601], ["O", "2i", 0.2342, 0.1864, 0.8269], ["O", "2i", 0.2365, 0.1318, 0.4739], ["O", "2i", 0.2404, 0.4537, 0.4248], ["O", "2i", 0.2524, 0.8538, 0.7112], ["O", "2i", 0.2525, 0.8817, 0.027], ["O", "2i", 0.2569, 0.5521, 0.0749], ["O", "2i", 0.2614, 0.7972, 0.3623], ["O", "2i", 0.2642, 0.2247, 0.1321], ["O", "2i", 0.2754, 0.4861, 0.7304]], "relaxed_in": "r²SCAN+U (U = 1 eV on V)", "before_relaxation": {"source": "a calculated one from the Materials Project", "space_group": "P2_1/m", "cell": {"a": 7.645, "b": 3.11, "c": 13.395, "beta": 98.5}, "sites": [["V", "2e", 0.0007, 0.25, 0.0989], ["V", "2e", 0.3137, 0.25, 0.4839], ["V", "2e", 0.3201, 0.25, 0.7834], ["V", "2e", 0.3729, 0.25, 0.0706], ["V", "2e", 0.6801, 0.25, 0.717], ["V", "2e", 0.9517, 0.25, 0.3878], ["O", "2e", 0.1334, 0.25, 0.9752], ["O", "2e", 0.1849, 0.25, 0.3289], ["O", "2e", 0.2205, 0.25, 0.6344], ["O", "2e", 0.4602, 0.25, 0.9257], ["O", "2e", 0.482, 0.25, 0.2293], ["O", "2e", 0.554, 0.25, 0.5747], ["O", "2e", 0.8077, 0.25, 0.8595], ["O", "2e", 0.8457, 0.25, 0.2066], ["O", "2e", 0.8786, 0.25, 0.5252]]}}, "values": {"formation_energy_eV_per_atom": -2.483, "energy_above_hull_meV_per_atom": 33, "band_gap_eV": 1.17, "gap_is_direct": false, "least_direct_gap_eV": 1.21, "density_g_per_cm3": 5.09, "volume_Å3_per_atom": 9.78, "magnetic_order": "antiferromagnetic", "kind_of_order_is_decided_in_this_method": true, "net_moment_μB_per_formula_unit": 0.0, "dimensions_of_bonding": 3, "is_polar": false, "nearest_neighbours_Å": {"V–O": 1.93}, "neighbours": {"V1 and V3": "6 O at 1.93 to 2.15 Å [VO₆ octahedron, uneven bonds, angles 79 to 101°]", "V2 and V4": "7 O at 2.00 to 2.29 Å", "V5": "7 O at 2.00 to 2.26 Å", "V6": "6 O at 1.96 to 2.19 Å [VO₆ octahedron, uneven bonds, angles 77 to 108°]", "O1, O2, O3, O6 and O8": "4 V at 1.93 to 2.13 Å", "O4": "4 V at 1.96 to 2.29 Å", "O5 and O9": "5 V at 2.00 to 2.18 Å", "O7": "5 V at 1.99 to 2.26 Å"}, "shortest_distances_of_other_pairs_Å": {"V–V": 2.8}, "lowest_mixture_of_other_formulas": [{"formula": "V3O5", "space_group": "P-1", "share_of_atoms": 0.533, "formation_energy_eV_per_atom": -2.519, "structure_is_from": "the Materials Project"}, {"formula": "V3O4", "space_group": "I4_1md", "share_of_atoms": 0.467, "formation_energy_eV_per_atom": -2.413, "structure_is_by_analogy": true}], "energy_above_that_mixture_meV_per_atom": -14}, "measured": ["Measured on V2O3 (monoclinic, antiferromagnetic insulator, C2/c): band gap 0.75 eV (single crystal, optical conductivity).", "Measured on V2O3 (C2/c): band gap 0.6 eV (at an unstated temperature).", "Measured on V2O3 (phase not stated): band gap 0.66 eV (70 K).", "Measured on V2O3 (phase not stated): band gap 0.66 eV (low-temperature insulating phase).", "Measured on V2O3 (R-3c): density 4.87 g/cm³ (293 K).", "Measured on V2O3 (corundum, R-3c): density 4.87 g/cm³ (given as specific gravity).", "Measured on V2O3 (Al2O3 type, R-3c): formation enthalpy -1238 kJ/mol.", "Measured on V2O3 (corundum, R-3c): formation enthalpy -1229 kJ/mol.", "Measured on V2O3 (R-3c): formation enthalpy -1239 kJ/mol (298 K).", "Measured on V2O3 (R-3c): volume 9.86 Å³/atom (diffraction).", "Measured on V2O3 (R-3c): volume 9.88 Å³/atom (diffraction).", "Measured on V2O3 (R-3c): volume 9.91 Å³/atom (diffraction)."], "notes_on_the_results": {"notes": ["The crystal's relaxation began in space group P2_1/m with 30 atoms in the primitive cell, and didn't keep that symmetry.", "Through its 6 to 7 O, each V shares a face with 0 to 1 V, edges with 4 to 8 V, and corners with 4 to 9 V.", "The crystal lies 33 meV per atom above another structure of this formula, a measured one (COD 1532125) in space group C2/c. That structure has a formation energy of −2.517 eV per atom and 10.1 Å³ per atom, and is listed with 10 atoms in its primitive cell. On its own mesh of k-points, that structure's gap is 0.8 eV in r²SCAN+U (a full calculation may find another magnetic order, and a gap that differs by about 1 eV).", "Occupations of the d shells' natural orbitals, out of 1 for each spin, with U = 1 eV on V: V6, majority 0.98, 0.97, 0.29, 0.21, 0.15 and minority 0.23, 0.19, 0.11, 0.08, 0.07; V4, majority 0.98, 0.97, 0.23, 0.22, 0.20 and minority 0.19 × 2, 0.16, 0.09 × 2; V1, majority 0.98, 0.97, 0.28, 0.22, 0.15 and minority 0.23, 0.19, 0.11, 0.08, 0.07; V5, majority 0.98, 0.97, 0.23, 0.21 × 2 and minority 0.20, 0.18, 0.17, 0.09, 0.07. Other sites are left out.", "The electrons with a U may settle in several states, and this is the lowest that a search found in this cell. The orbitals with a U have less symmetry than the starting structure, and the atoms were free to follow."]}, "run_times": {"relaxation_and_ground_state": ["The learned potential PET-OMat, first guess at the structure, which DFT may not use (30 atoms): 11 s on 4 vCPUs (AMD EPYC).", "r²SCAN+U single point, 136 runs: from 11 s (30 atoms, 72 k-points, light settings) to 3.4 min (60 atoms, 72 k-points, spin-polarised) on 16 vCPUs (AMD EPYC), summing to 96 min.", "r²SCAN+U search for the lowest filling of the orbitals, 2 runs (30 atoms, 10 k-points, spin-polarised, light settings): 3.3 to 16 min each on 4 vCPUs (AMD EPYC).", "r²SCAN+U search for the lowest filling of the orbitals (60 atoms, 6 k-points, spin-polarised, light settings): 43 s on 16 vCPUs (AMD EPYC).", "r²SCAN+U relaxation, 16 runs (spin-polarised): from 49 s (30 atoms, 144 k-points, 2 steps) to 3.5 min (60 atoms, 40 k-points, 9 steps) on 16 vCPUs (AMD EPYC), summing to 27 min.", "r²SCAN+U single point with band energies, 2 runs (60 atoms, 72 k-points, spin-polarised): 2.4 min (bands at 97 k-points) and 2.7 min (bands at 111 k-points) on 16 vCPUs (AMD EPYC).", "Together these used 36 vCPU-hours."]}}